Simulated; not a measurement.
{"formula": "TiMoAl6", "space_group": "P4/mmm", "property": "Bader charges", "method": {"name": "r²SCAN, with Bader's analysis of the density", "program": "our DFT code", "known_error": "In our tests on over 100 crystals, our DFT code's and VASP's mean charges of an element differed by 0.01 e in the median, and by about 0.3 e at most, in perchlorates, where our DFT code's match a calculation with all the electrons."}, "notes": ["Sites are numbered by element in the order of the structure's list, and are given only where an element's atoms differ by 0.05 e or more.", "A Bader charge is not an oxidation state: in a salt it's usually smaller, and in an alloy it also counts how the atoms share the space.", "Our own script averages the atoms' charges, and gives any maximum of the density on a bond between two like atoms of a non-metal or metalloid to those atoms.", "Electrons between the atoms, as in an electride, count as an atom's unless the density has a maximum there."], "values": {"mean_charges_e": {"Ti": 0.87, "Mo": -2.09, "Al": 0.2}, "charges_of_unlike_sites_e": {"Al1": 0.9, "Al2": -0.24, "Al3": 0.14}, "mean_basin_volumes_Å3": {"Ti": 11.8, "Mo": 26.2, "Al": 13.9}}, "structure": {"cell": {"a": 3.795, "c": 8.414}, "sites": [["Ti", "1a", 0, 0, 0], ["Mo", "1d", 0.5, 0.5, 0.5], ["Al", "1b", 0, 0, 0.5], ["Al", "1c", 0.5, 0.5, 0], ["Al", "4i", 0, 0.5, 0.2482]], "relaxed_in": "r²SCAN", "starting_structure": "a calculated one from the Materials Project"}, "ground_state": {"method": "r²SCAN", "program": "our DFT code", "energy_above_hull_meV_per_atom": 0, "magnetic_order": "none"}, "run_times": {"this_property": ["Our DFT code, r²SCAN single point with Bader charges (8 atoms, 726 k-points): 30 s on 4 vCPUs (AMD EPYC)."]}}